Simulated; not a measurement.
{"formula": "GaOsO4", "space_group": "I4_1md", "property": "plasma frequency and Fermi velocity", "method": {"name": "r²SCAN", "program": "The DFT code and BoltzTraP2 26.3.1", "known_error": "In our tests on 28 metals, its plasma frequencies missed the measured ones by 13% in the median and were mostly too high, most of all in the magnets Fe and FeSn, at 1.7 and 2.6 times the measured."}, "notes": ["BoltzTraP2 interpolated the bands from 729 irreducible k-points. The sums over the Fermi surface are at 300 K, without spin–orbit coupling. The plasma frequency is Drude's, unscreened. All electrons are taken to have one mean free path λ, which isn't calculated. Correlations that make electrons heavier are left out.", "These are the figures of the magnetic order that is given, and can change much with that order.", "The remaining notes are on the crystal's structure and ground state.", "The ground state's two gaps alone don't show whether spin–orbit coupling has inverted the bands.", "Without a U, r²SCAN can turn an insulating oxide or halide with moments into a metal.", "The magnetic orders were compared without spin–orbit coupling, which is strong on Os, and can change which is lowest.", "r²SCAN can give a metal moments that are too large, or that the real one lacks, and can choose the wrong order."], "caution": "Some of these results are doubtful; see the notes after them.", "values": {"plasma_frequency_eV": 0.23, "rms_fermi_velocity_1e5_m_per_s": 1.09, "resistivity_times_mean_free_path_1e-16_ohm_m2": null, "lowest_plasma_frequency_eV": 0.21, "highest_plasma_frequency_eV": 0.24, "resistivity_times_mean_free_path_along_best_axis_1e-16_ohm_m2": null, "resistivity_times_mean_free_path_along_worst_axis_1e-16_ohm_m2": null}, "structure": {"cell": {"a": 6.422, "c": 6.061}, "sites": [["Ga", "4a", 0, 0, 0], ["Os", "4a", 0, 0, 0.4896], ["O", "8b", 0, 0.1968, 0.2493], ["O", "8b", 0, 0.1942, 0.7397]], "relaxed_in": "r²SCAN", "starting_structure": "a calculated one, made by putting other elements into a structure from the Materials Project or the Crystallography Open Database and relaxing it with the learned potential PET-OMat"}, "ground_state": {"method": "r²SCAN", "program": "dft", "energy_above_hull_meV_per_atom": 4, "magnetic_order": "antiferromagnetic"}, "notes_on_the_results": {"notes": ["The plasma frequency is 0.24 eV in the ab plane and 0.21 along c, with a root mean square of 0.23. On their own k-mesh, these sums have 0.017 states per eV and atom at the Fermi level.", "The resistivity times λ is 1100 × 10⁻¹⁶ Ω m² in the ab plane and 1300 along c, with a harmonic mean of 1100. A product of over 999 isn't given as a value, since it is only rough, and the k-mesh's noise can make it far too low.", "In this method it has few carriers, whose number rests on a slight overlap of the bands, so these figures are only rough."]}, "run_times": {"this_property": ["r²SCAN single point with band energies, 5 runs (12 atoms, 9×9×9 k-mesh, spin-polarised): from 30 s (bands at 102 k-points) to 56 s (bands at 729 k-points) on 16 vCPUs (Intel Xeon), summing to 3.6 min.", "BoltzTraP2, band interpolation and Boltzmann transport, 3 runs (12 atoms, 6 bands): from 3 s (280 irreducible k-points) to 7 s (729 irreducible k-points) on 4 vCPUs (AMD EPYC), summing to 14 s.", "Together these used 59 vCPU-minutes."]}}